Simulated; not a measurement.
{"formula": "Pt4GaSn", "space_group": "P4/mmm", "property": "optical response and colour of a metal", "method": {"name": "r²SCAN", "program": "dft", "known_error": "In our tests on 21 metals, its reflectance near 633 nm missed the measured one by 4 percentage points in the median, but by 19 to 28 in copper, TiN and AuAl₂, and in an earlier test by 38 in VN."}, "notes": ["The spectrum is that of independent particles, without local fields or spin–orbit coupling. The free electrons' damping isn't calculated, but taken as 0.1 eV. The transitions between bands are smeared by 0.1 eV, and their lifetimes, which would smooth peaks and dips, are left out.", "A reflectance is a flat surface's at normal incidence, and the colour is that of its mirror reflection in daylight. They and ε are means over polarisations. The film is free-standing and has that mean ε, and the sunlight is AM1.5G. The sphere is far smaller than the wavelength, and a value for a range is a mean over photon energy.", "The lowest plasmon is taken as the first energy at which ε₁ rises through zero with an ε₂ under 2, or under 5 if that zero is sharp."], "values": {"unscreened_plasma_energy_of_free_electrons_eV": 7.66, "least_unscreened_plasma_energy_over_polarisations_eV": 7.56, "polarisation_of_plasmon_and_onset": "none, as they are those of the mean ε", "lowest_plasmon_eV": null, "interband_onset_eV": null, "reflectance_percent": {"450 nm": 55, "550 nm": 57, "633 nm": 57, "650 nm": 58}, "permittivity_at_633_nm": {"ε1": -6.1, "ε2": 13}, "interband_ε2": {"0.5 eV": 22, "0.75 eV": 13, "1 eV": 13, "1.25 eV": 14, "1.5 eV": 14, "2 eV": 13, "3 eV": 9.4, "5 eV": 6.6}, "plasmonic_quality_−ε1/ε2_at_633_nm": 0.46, "colour_CIELAB": {"L*": 80, "a*": -1, "b*": 2, "C*": 3}, "sunlight_absorbed_by_an_opaque_piece_percent": 31, "daylight_through_a_10_nm_film_percent": 30, "width_of_hyperbolic_range_eV": 0.0, "absorption_of_a_small_sphere_in_water_um2_per_um3": {"400 to 700 nm": 21, "700 to 1350 nm": 5.2}, "mean_interband_ε2_from_800_to_2500_nm": 14}, "structure": {"cell": {"a": 3.957, "c": 6.876}, "sites": [["Pt", "4i", 0, 0.5, 0.2312], ["Ga", "1a", 0, 0, 0], ["Sn", "1d", 0.5, 0.5, 0.5]], "relaxed_in": "r²SCAN", "starting_structure": "a calculated one from the Alexandria database"}, "ground_state": {"method": "r²SCAN", "program": "dft", "energy_above_hull_meV_per_atom": 56, "magnetic_order": "none"}, "notes_on_the_results": {"notes": ["The free electrons' plasma energy is 7.66 eV (7.6 across c and 7.9 along c). The mean ε₁ first rises through zero at 8.90 eV, but with an ε₂ of 3.0 that is too damped to count as a plasmon. With such a loss a zero counts only if its width is under a fifth of its energy, and this one's width is more than that energy. The mean ε has no plasmon up to 24 eV.", "The mean ε₂ of the transitions between bands is already over 1 at 0.3 eV, the lowest energy that is looked at, so no onset is given.", "At 633 nm, by axis, ε is −1.3 + 13i across c and −16 + 14i along c. Depending on the polarisation, it reflects 49% across c and 75% along c, a contrast of 26 points.", "The absorption of a small sphere of it in water has no strong, clear peak between 0.5 and 5 eV, but rises to 74 μm² per μm³ by 5 eV. The sphere's plasmon needs ε₁ near −3.5 and a small ε₂.", "From 5.63 eV to 6.67 eV, ε₁ is negative for one polarisation and positive for another. But to count as hyperbolic it has to be larger in size than ε₂ in both, and no such range is 0.05 eV wide. Within that stretch it comes nearest at 6.16 eV, where ε is −0.79 + 4.5i across c and 0.88 + 5.1i along c."]}, "run_times": {"this_property": ["r²SCAN single point with independent-particle optics (6 atoms, 576 k-points, 105 bands, k·p interpolation between the k-points): 44 s on 4 vCPUs (AMD EPYC)."]}}